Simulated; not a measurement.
{"formula": "Fe2Si", "space_group": "P4/mmm", "property": "band gap", "method": {"name": "HSE06, without phonons or spin–orbit coupling", "program": "dft", "known_error": "In our tests HSE06 closed several narrow gaps, of up to 0.3 eV, and an optical one of 0.75 eV. A zero can also be false where the real crystal has a lower symmetry."}, "notes": ["The remaining notes are on the crystal's structure and ground state.", "r²SCAN puts the magnetic metals Cr, Fe and Co too low in energy beside many of their compounds, so one that has been made can seem unstable, most of all where that element is among its competing phases.", "r²SCAN can give a metal moments that are too large, or that the real one lacks, and can choose the wrong order."], "caution": "The crystal's structure or ground state is in some doubt; see the notes after the results.", "structure": {"cell": {"a": 2.794, "c": 8.235}, "sites": [["Fe", "1a", 0, 0, 0], ["Fe", "1d", 0.5, 0.5, 0.5], ["Fe", "2g", 0, 0, 0.3264], ["Si", "2h", 0.5, 0.5, 0.1653]], "relaxed_in": "r²SCAN", "starting_structure": "a calculated one from the Alexandria database"}, "values": {"band_gap_eV": 0.0}, "ground_state": {"method": "r²SCAN", "program": "dft", "energy_above_hull_meV_per_atom": 74, "band_gap_eV": 0.0, "magnetic_order": "ferrimagnetic"}, "notes_on_the_results": {"notes": ["Neither spin has a gap at the Fermi level in HSE06.", "The remaining notes are on the crystal's structure and ground state.", "Another structure of this formula, one from the Materials Project in space group P-3m1, lies 55 meV per atom below the crystal."]}, "run_times": {"this_property": ["HSE06 single point with band energies (6 atoms, 288 k-points, bands at 8 k-points, spin-polarised): 3.6 min on 16 vCPUs (AMD EPYC).", "HSE06 single point (6 atoms, 288 k-points, spin-polarised): 92 s on 16 vCPUs (AMD EPYC).", "Together these used 82 vCPU-minutes."]}}